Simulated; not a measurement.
{"material": "amorphous SiO₂/largely crystalline HfO₂ with an oxide layer of 75% La and 25% Ba", "family": "dipole layers between amorphous silica and largely crystalline hafnia", "design": {"dopant": "La", "codopant": "Ba", "share": 25}, "added_cations_1e14_per_cm2": {"Ba": 1.81, "La": 5.44}, "method": "Learned potentials made this structure. NEP89 quenched the two films, and PET-MAD relaxed them, and then, with every mass set to 25 u, melted the middle of the stack at 5000 K, held it at 3200 K for 4.5 ps, cooled it to 1400 K in 9 ps and then to 100 K, and relaxed it. r²SCAN at 500 eV (PAW, Γ point, dipole correction) then relaxed it for up to 12 steps, towards 0.12 eV/Å. Atoms tagged 0 stayed where the potentials put them, and those tagged 2 moved as one body. The undoped stacks' and crystalline oxides' values were calculated beforehand in the DFT code, with the same PAW files. A threshold shift is the vacuum step of a blank, which is the same stack with a layer of HfO₂, less this stack's.", "check_against_measurements": "This method missed its check: for six elements, differences between mean shifts were 0.32 V off, where 0.25 was allowed and predicting no change gives 0.44. That supports a large change's direction, and not its size. The other quantities are unchecked. No measured shift was compared for Ba.", "limits": "There is no silicon channel, gate metal or fixed charge, and the layer was put at the interface by hand. The potentials have no explicit long-range electrostatics. PET-MAD's energies favour large dipoles more than r²SCAN's do, so it probably exaggerates differences between layers. The slab's free faces can set its gap. The melt's height is fixed by an assumed volume for each oxide, which the added thickness mostly repeats.", "note": "This is one small glass. Its step scatters from glass to glass by 0.6 to 1.2 V, depending on the layer, so only the mean of many is a prediction. A state's shares are as the DFT code divides it among the atoms, and another division would give other shares.", "zero_of_the_shifts": "The blank only adds HfO₂ to HfO₂, which should shift nothing, yet its vacuum step lies 0.26 ± 0.05 V from that of the stack with no layer, for an unknown cause. So the zero of these shifts is unsure by about that much, and those from the blank were mostly more negative than the measured ones.", "threshold_shift_of_all_cells_V": {"mean": -0.888, "standard_error": 0.074, "cells": 128, "mean_from_the_stack_with_no_layer": -0.624}, "r2SCAN": {"vacuum_step_hafnia_less_silica_eV": -0.738, "slab_gap_eV": 4.19, "highest_filled_state_shares": {"O": 0.94, "Si": 0.0, "Hf": 0.02, "La": 0.03, "Ba": 0.0}, "lowest_empty_state_shares": {"O": 0.41, "Si": 0.0, "Hf": 0.57, "La": 0.02, "Ba": 0.0}, "threshold_shift_V": -0.854, "largest_force_left_eV_per_angstrom": 0.09, "dopants": {"Ba": {"effective_coordination_number": 4.95, "oxygen_bond_angstrom": 2.701, "share_of_its_oxygens_on_Si": 0.33, "share_of_its_oxygens_on_Hf": 0.67}, "La": {"effective_coordination_number": 5.58, "oxygen_bond_angstrom": 2.432, "share_of_its_oxygens_on_Si": 0.41, "share_of_its_oxygens_on_Hf": 0.72}}, "Si_O_Si_bridges": 41, "oxygens_on_one_Si": 14, "O_O_bonds": 0}, "structure_from_the_learned_potentials": {"cell_angstrom": [10.5, 10.5, 29.0], "elements": "O O O Si O Si O Si O O O Si Si O Si O Si O O Si O O O Si Si O O O Si Si O Si O Si O Si O Si O Si O O Si O Si O O O O Si O O O O O O O O O O Si O Si O Si O O O O O Si O O O O O Hf O Hf Hf Hf Hf O O O O Hf O O Hf O O Hf O O Hf O O Hf O O O Hf O O O O Hf O Hf Hf O O O Hf O Hf O Hf O Hf O O Hf O O O O O O O O O O Hf Hf O Hf O Hf O O Hf O O La O O O O La O O O La O La O Ba La Ba O La", "tags": "0001011001011100000101101101110001101010100110110100101011000011010100011111211122112121222222122211211121212212221112121112222121121121221221121111111111111111111", "positions_angstrom": [[5.747, 2.725, 7.359], [1.735, 3.892, 5.39], [0.318, 4.396, 7.536], [6.453, 2.836, 8.815], [6.294, 5.914, 7.219], [4.983, 3.289, 11.484], [1.288, 3.734, 9.93], [0.259, 4.372, 5.909], [9.318, 0.576, 5.128], [7.71, 6.164, 13.747], [5.131, 6.697, 5.123], [10.355, 6.845, 10.977], [0.682, 4.919, 9.033], [2.033, 1.36, 11.009], [8.843, 1.992, 5.788], [10.344, 5.91, 5.506], [7.461, 5.685, 8.321], [9.013, 8.357, 5.768], [1.593, 8.544, 7.492], [6.766, 1.862, 16.346], [6.5, 4.325, 5.168], [5.417, 8.725, 9.683], [1.132, 6.415, 11.867], [5.953, 2.95, 5.77], [1.588, 7.801, 8.935], [7.44, 1.212, 17.677], [3.918, 0.04, 8.355], [9.987, 5.618, 9.935], [7.815, 7.526, 12.909], [4.169, 8.955, 8.697], [9.634, 3.344, 5.299], [9.035, 6.769, 5.97], [1.346, 0.962, 8.161], [1.949, 2.91, 11.21], [8.105, 0.69, 11.774], [6.416, 5.857, 5.589], [0.367, 8.094, 9.971], [2.049, 9.017, 6.01], [7.165, 1.455, 9.284], [10.226, 0.905, 8.192], [7.13, 6.703, 9.536], [4.352, 7.884, 7.462], [3.193, 3.701, 6.118], [1.747, 6.178, 8.813], [6.868, 8.179, 10.176], [0.735, 9.336, 5.152], [2.963, 8.343, 9.641], [5.636, 4.7, 11.934], [9.304, 1.963, 7.358], [8.12, 0.505, 10.206], [8.743, 6.346, 7.543], [9.842, 10.011, 7.465], [1.029, 3.128, 12.588], [4.4, 3.028, 5.205], [2.374, 2.496, 14.923], [3.531, 5.275, 6.599], [5.298, 3.192, 9.861], [3.361, 3.747, 11.475], [7.236, 1.981, 5.453], [2.794, 10.474, 6.117], [9.833, 9.723, 5.865], [7.792, 6.409, 5.015], [1.15, 3.298, 14.207], [10.218, 3.0, 14.912], [3.943, 6.858, 6.225], [9.675, 0.819, 9.713], [7.516, 4.09, 8.638], [7.653, 8.871, 13.742], [2.828, 7.73, 5.412], [3.059, 2.506, 7.24], [2.815, 0.906, 7.47], [7.871, 9.392, 9.872], [2.103, 0.286, 19.591], [0.744, 8.418, 13.874], [9.006, 6.412, 19.694], [4.146, 3.259, 18.106], [0.547, 5.763, 23.555], [4.123, 10.081, 14.295], [0.752, 1.986, 19.639], [0.045, 5.208, 19.715], [2.298, 8.428, 22.45], [7.545, 5.764, 23.555], [9.996, 0.458, 19.11], [9.703, 6.889, 15.815], [7.547, 7.016, 21.971], [0.96, 2.589, 17.812], [9.296, 8.427, 22.453], [5.092, 0.444, 19.481], [7.544, 4.292, 22.167], [5.793, 3.176, 22.457], [0.545, 9.542, 22.167], [9.294, 4.616, 23.982], [7.547, 0.512, 23.561], [7.544, 1.766, 21.979], [5.445, 5.666, 19.568], [0.546, 0.511, 23.561], [5.8, 9.864, 23.982], [2.296, 4.614, 23.984], [0.537, 9.292, 19.753], [5.803, 3.087, 20.363], [7.548, 9.545, 22.164], [5.284, 1.444, 15.868], [5.679, 4.601, 17.758], [2.078, 5.543, 19.424], [5.791, 1.808, 23.933], [9.811, 3.382, 20.177], [2.294, 7.056, 23.922], [7.035, 6.944, 19.726], [5.796, 7.059, 23.925], [4.044, 5.764, 23.553], [4.216, 2.225, 19.816], [4.042, 4.291, 22.165], [9.294, 9.863, 23.985], [9.297, 1.806, 23.933], [9.124, 7.383, 17.645], [3.575, 10.049, 17.185], [1.805, 6.724, 13.806], [2.293, 1.804, 23.936], [3.732, 9.578, 19.059], [5.793, 4.618, 23.979], [0.675, 8.611, 15.862], [0.515, 8.093, 18.206], [6.875, 3.501, 16.529], [2.294, 3.174, 22.46], [0.545, 7.015, 21.97], [4.046, 7.016, 21.97], [2.298, 9.862, 23.98], [3.673, 6.917, 13.304], [9.298, 7.057, 23.927], [9.432, 9.311, 16.65], [2.411, 8.336, 20.334], [0.546, 1.764, 21.978], [2.362, 2.986, 20.371], [4.009, 7.696, 18.37], [9.294, 3.176, 22.459], [3.65, 6.601, 19.926], [4.043, 1.765, 21.978], [5.798, 8.428, 22.451], [7.504, 8.409, 18.438], [4.048, 0.511, 23.56], [4.05, 9.544, 22.166], [7.354, 5.969, 17.626], [3.34, 0.736, 15.581], [0.546, 4.291, 22.168], [2.139, 7.186, 15.796], [8.648, 4.91, 15.393], [9.256, 8.845, 20.439], [6.563, 7.748, 11.731], [4.421, 5.429, 16.615], [5.716, 8.353, 20.382], [2.186, 4.623, 16.998], [10.37, 5.247, 17.788], [1.414, 4.88, 14.564], [9.123, 7.427, 11.842], [7.52, 0.006, 19.671], [1.304, 0.01, 15.708], [9.808, 1.124, 16.559], [7.791, 1.485, 15.133], [0.324, 0.032, 12.223], [4.343, 6.308, 11.344], [4.768, 7.842, 15.775], [5.331, 1.987, 12.298], [6.395, 0.398, 13.524]]}, "structure_after_r2SCAN": {"cell_angstrom": [10.5, 10.5, 29.0], "elements": "O O O Si O Si O Si O O O Si Si O Si O Si O O Si O O O Si Si O O O Si Si O Si O Si O Si O Si O Si O O Si O Si O O O O Si O O O O O O O O O O Si O Si O Si O O O O O Si O O O O O Hf O Hf Hf Hf Hf O O O O Hf O O Hf O O Hf O O Hf O O Hf O O O Hf O O O O Hf O Hf Hf O O O Hf O Hf O Hf O Hf O O Hf O O O O O O O O O O Hf Hf O Hf O Hf O O Hf O O La O O O O La O O O La O La O Ba La Ba O La", "tags": "0001011001011100000101101101110001101010100110110100101011000011010100011111211122112121222222122211211121212212221112121112222121121121221221121111111111111111111", "positions_angstrom": [[5.747, 2.725, 7.359], [1.735, 3.892, 5.39], [0.318, 4.396, 7.536], [6.458, 2.838, 8.808], [6.294, 5.914, 7.219], [5.019, 3.506, 11.418], [1.3, 3.804, 9.888], [0.259, 4.372, 5.909], [9.318, 0.576, 5.128], [7.741, 6.366, 13.752], [5.131, 6.697, 5.123], [10.336, 6.964, 10.955], [0.661, 4.981, 9.024], [2.126, 1.552, 11.07], [8.843, 1.992, 5.788], [10.344, 5.91, 5.506], [7.461, 5.685, 8.321], [9.013, 8.357, 5.768], [1.593, 8.544, 7.492], [6.81, 2.378, 16.219], [6.5, 4.325, 5.168], [5.414, 8.715, 9.658], [1.139, 6.6, 11.832], [5.953, 2.95, 5.77], [1.568, 7.833, 8.934], [7.513, 1.748, 17.545], [3.918, 0.04, 8.355], [9.984, 5.688, 9.948], [7.803, 7.705, 12.887], [4.166, 8.961, 8.686], [9.634, 3.344, 5.299], [9.035, 6.769, 5.97], [1.346, 0.962, 8.161], [2.019, 3.108, 11.194], [8.087, 0.776, 11.722], [6.416, 5.857, 5.589], [0.318, 8.164, 9.895], [2.049, 9.017, 6.01], [7.182, 1.454, 9.225], [10.226, 0.905, 8.192], [7.149, 6.741, 9.507], [4.352, 7.884, 7.462], [3.193, 3.701, 6.118], [1.73, 6.222, 8.784], [6.888, 8.211, 10.145], [0.735, 9.336, 5.152], [2.955, 8.363, 9.631], [5.709, 4.934, 11.691], [9.304, 1.963, 7.358], [8.132, 0.526, 10.168], [8.743, 6.346, 7.543], [9.842, 10.011, 7.465], [1.099, 3.423, 12.54], [4.4, 3.028, 5.205], [2.486, 3.048, 14.872], [3.531, 5.275, 6.599], [5.287, 3.17, 9.829], [3.407, 3.985, 11.396], [7.236, 1.981, 5.453], [2.794, 10.474, 6.117], [9.833, 9.723, 5.865], [7.792, 6.409, 5.015], [1.193, 3.702, 14.139], [10.271, 3.322, 14.798], [3.943, 6.858, 6.225], [9.694, 0.844, 9.712], [7.516, 4.09, 8.638], [7.575, 9.055, 13.704], [2.828, 7.73, 5.412], [3.059, 2.506, 7.24], [2.815, 0.906, 7.47], [7.871, 9.43, 9.808], [2.166, 0.897, 19.471], [0.822, 8.818, 13.717], [9.116, 7.032, 19.528], [4.212, 3.839, 17.956], [0.628, 6.441, 23.391], [4.185, 10.501, 14.188], [0.82, 2.585, 19.505], [0.131, 5.806, 19.512], [2.378, 9.105, 22.286], [7.626, 6.442, 23.391], [10.071, 1.05, 18.954], [9.788, 7.417, 15.652], [7.628, 7.694, 21.807], [1.038, 3.155, 17.678], [9.377, 9.105, 22.289], [5.144, 1.08, 19.272], [7.625, 4.97, 22.003], [5.874, 3.854, 22.293], [0.626, 10.22, 22.003], [9.375, 5.294, 23.818], [7.628, 1.189, 23.397], [7.625, 2.443, 21.815], [5.533, 6.328, 19.459], [0.627, 1.188, 23.397], [5.881, 10.542, 23.818], [2.377, 5.292, 23.82], [0.599, 9.886, 19.587], [5.865, 3.75, 20.169], [7.629, 10.223, 22.0], [5.329, 1.914, 15.777], [5.806, 5.15, 17.714], [2.164, 6.161, 19.235], [5.872, 2.486, 23.769], [9.882, 4.003, 20.022], [2.375, 7.734, 23.758], [7.139, 7.577, 19.595], [5.876, 7.737, 23.761], [4.125, 6.441, 23.389], [4.278, 2.842, 19.669], [4.123, 4.968, 22.001], [9.375, 10.54, 23.821], [9.378, 2.484, 23.769], [9.174, 7.959, 17.466], [3.508, 10.611, 17.043], [1.825, 7.108, 13.723], [2.374, 2.482, 23.772], [3.788, 10.2, 18.91], [5.874, 5.296, 23.815], [0.775, 9.096, 15.707], [0.581, 8.678, 18.043], [6.921, 4.01, 16.429], [2.374, 3.851, 22.296], [0.626, 7.693, 21.806], [4.127, 7.694, 21.806], [2.379, 10.539, 23.816], [3.689, 7.238, 13.222], [9.379, 7.735, 23.763], [9.524, 9.825, 16.449], [2.487, 8.955, 20.172], [0.626, 2.441, 21.814], [2.424, 3.626, 20.21], [4.121, 8.327, 18.244], [9.375, 3.854, 22.295], [3.716, 7.222, 19.77], [4.124, 2.442, 21.814], [5.879, 9.105, 22.287], [7.578, 8.996, 18.254], [4.129, 1.189, 23.396], [4.131, 10.221, 22.002], [7.463, 6.507, 17.527], [3.397, 1.224, 15.408], [0.627, 4.968, 22.004], [2.197, 7.619, 15.683], [8.844, 5.316, 15.412], [9.321, 9.454, 20.275], [6.578, 7.843, 11.698], [4.562, 5.999, 16.574], [5.86, 9.05, 20.223], [2.334, 5.127, 16.856], [10.436, 5.775, 17.604], [1.311, 5.302, 14.489], [9.113, 7.564, 11.818], [7.559, 0.601, 19.534], [1.338, 0.511, 15.398], [9.868, 1.614, 16.456], [7.828, 1.952, 15.018], [0.309, 0.465, 12.354], [4.302, 6.513, 11.275], [4.867, 8.311, 15.634], [5.341, 2.296, 12.362], [6.455, 0.709, 13.509]]}, "run_times": ["melt and quench of 2 cells with the learned potential PET-MAD, 64 runs (163 atoms): 2,052 to 6,384 s each on 4 vCPUs (AMD EPYC, Intel Xeon).", "r²SCAN relaxation, 128 runs (163 atoms): 150 to 1,364 s each on 16 vCPUs (AMD EPYC, Intel Xeon).", "HSE06 single point, 4 runs (163 atoms): 572 to 714 s each on 16 vCPUs (AMD EPYC)."]}